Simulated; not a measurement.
{"formula": "Cs3Rb4NaBr8", "space_group": "R-3m", "property": "refractive index and optical absorption", "method": {"name": "r²SCAN+rVV10 by independent particles, moved to HSE06's gap, without excitons, local fields, phonons or spin–orbit coupling", "program": "dft", "known_error": "In our tests on 54 crystals with direct gaps over 1.2 eV, it missed the refractive index measured below the gap by 3% on average, while Abbe numbers were about a quarter too high, and absorption near the edge was often only half the measured."}, "notes": ["The onsets rest on HSE06's gap, which is too narrow in such halides, and leave out excitons, which lower a real edge and so take back part of that error. In our tests on five, that gap lay from 1.5 eV under the measured edge of absorption to 0.3 above it.", "The remaining notes are on the crystal's structure and ground state.", "The gap of a halide in r²SCAN+rVV10 is typically 25 to 35% too narrow, by our tests."], "caution": "Some of these results are doubtful; see the notes after them.", "values": {"refractive_index_at_long_wavelengths": 1.62, "electronic_permittivity": 2.62, "refractive_index_at_589_nm": 1.64, "birefringence_at_long_wavelengths": 0.0, "birefringence_at_589_nm": 0.0, "abbe_number": 37, "onset_of_direct_absorption_at_1_per_μm_eV": 5.31, "onset_above_band_gap_eV": 0.02, "onset_of_direct_absorption_at_10_per_μm_eV": 6.18, "direct_absorption_at_589_nm_per_μm": 0, "efficiency_of_an_ideal_solar_cell_0.5_μm_thick_by_direct_absorption_percent": 0.0}, "structure": {"cell": {"a": 9.777, "c": 23.901}, "sites": [["Cs", "9d", 0.5, 0, 0.5], ["Rb", "3a", 0, 0, 0], ["Rb", "9e", 0.5, 0, 0], ["Na", "3b", 0, 0, 0.5], ["Br", "6c", 0, 0, 0.2558], ["Br", "18h", 0.1547, 0.8453, 0.5825]], "relaxed_in": "r²SCAN+rVV10", "starting_structure": "a calculated one from the Alexandria database"}, "ground_state": {"method": "r²SCAN+rVV10", "program": "dft", "energy_above_hull_meV_per_atom": 53, "magnetic_order": "none"}, "notes_on_the_results": {"notes": ["Every transition is moved up by 0.66 eV, which makes the least direct gap 5.30 eV, as in HSE06. That is also its band gap. The calculated cell is nearly 4 copies of a smaller one, whose bands it folds together, so the least direct gap here may be an indirect gap of that smaller cell.", "The transition across r²SCAN+rVV10's least direct gap, at Γ in this cell's folded zone, is allowed: its Kane energy 2|p|²/m is 5.19 eV, as a mean over polarisations (5.3 across c and 5.0 along c). That is summed over the 3 transitions within about 0.03 eV of the lowest.", "Up to 12 eV, the mean ε₂, smoothed by 0.1 eV, has peaks of 3.5 at 7.9 eV and 4.0 at 9.9 eV.", "Spin–orbit coupling, which is left out, narrows the band gap by 0.18 eV, and may move the onsets by as much.", "The remaining notes are on the crystal's structure and ground state.", "The crystal's relaxation began in space group C2/m with 16 atoms in the primitive cell, and ended within 0.03 Å of the higher symmetry of space group R-3m."]}, "run_times": {"this_property": ["HSE06 single point (16 atoms, 2×2×2 k-mesh): 22 s on 32 vCPUs (Intel Xeon).", "r²SCAN+rVV10 single point with independent-particle optics (16 atoms, 3×3×3 k-mesh, 174 bands, k·p interpolation between the k-points): 3.0 min on 4 vCPUs (Intel Xeon).", "r²SCAN+rVV10 single point with independent-particle optics (16 atoms, 3×3×3 k-mesh, 1 k-point for the optics, 57 empty bands): 92 s on 4 vCPUs (Intel Xeon).", "Together these used 30 vCPU-minutes."]}}